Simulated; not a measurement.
{"formula": "Na2Zn2Si2O7", "space_group": "Ama2", "property": "large polarons", "method": {"name": "r²SCAN, by Fröhlich's model and Feynman's solution of it, from the band masses, the Born charges and the vibrations at Γ", "program": "dft", "known_error": "In our tests on six simple semiconductors and halides, the electrons' coupling lay within 20% of the value that follows from measurements in five (listed by Devreese, arXiv:cond-mat/0004497) and was half of it in CuCl (whose measured phonon we took from memory), and holes, edges of d or f bands and compounds of Pb, Bi or Po weren't tested."}, "notes": ["Masses are in electron masses, at the polar phonons' energy from each band edge, and α is the Fröhlich coupling. The model leaves out short-range forces, which can trap a carrier whatever its α.", "Here k is in the reciprocal vectors of the cell that is given.", "The remaining notes are on the crystal's structure and ground state.", "The gap in r²SCAN is typically 20 to 30% too narrow, by our tests."], "structure": {"cell": {"a": 13.634, "b": 9.2, "c": 5.089}, "sites": [["Na", "4a", 0, 0, 0], ["Na", "4b", 0.25, 0.0361, 0.0139], ["Zn", "8c", 0.0801, 0.2141, 0.5474], ["Si", "8c", 0.1403, 0.3787, 0.0407], ["O", "4b", 0.25, 0.312, 0.1173], ["O", "8c", 0.0625, 0.2636, 0.1735], ["O", "8c", 0.1271, 0.3875, 0.7266], ["O", "8c", 0.1285, 0.036, 0.6785]], "relaxed_in": "r²SCAN", "starting_structure": "a calculated one from the Materials Project"}, "values": {"electron_frohlich_coupling": 2.46, "electron_polaron_binding_meV": 146, "electron_polaron_mass_m_e": 0.75, "hole_frohlich_coupling": 7.54, "hole_polaron_binding_meV": null, "hole_polaron_mass_m_e": null, "mean_longitudinal_polar_phonon_meV": 57}, "ground_state": {"method": "r²SCAN", "program": "dft", "energy_above_hull_meV_per_atom": 0, "magnetic_order": "none"}, "notes_on_the_results": {"notes": ["ε∞ is 2.71 and ε₀ is 6.92, and 1/ε∞ − 1/ε₀, as a mean over directions, is 0.224. The longitudinal polar modes that screen most lie between 26 and 129 meV. One mean stands for them only roughly.", "Electrons, at Γ: the conductivity mass is 0.46, and α uses ⟨√m⟩² = 0.45. Summed over the polar modes, α is 2.46, and with a mean phonon of 57 meV the length √(ħ/2mω) is 12.1 Å. The polaron is bound by 146 meV, and its mass is 0.75.", "Holes, at a point near k = (0, 0.01, 0.64): the conductivity mass is 4.9, and α uses ⟨√m⟩² = 4.2. Summed over the polar modes, α is 7.54, and with a mean phonon of 57 meV the length √(ħ/2mω) is 4.0 Å. The polaron is bound by 513 meV, and its mass is 130. With the band's anisotropy, the coupling adds to the polaron's mass, to first order, as α = 8.43 would in a round band. By direction and band, the masses run from about 2.2 to 8.2 or more, so one mass stands for them only roughly. The polaron's binding and mass count as no value, since so strongly coupled a carrier may well trap itself and hop, which a large polaron's model doesn't describe.", "Each band within 0.12 eV of an edge is calculated out to 0.4 Å⁻¹ from it, and interpolated smoothly between the calculated directions. The conductivity mass is from the carriers' mean squared speed in those bands, by Boltzmann's weights. Their kT is set to two fifths of the phonons' energy, so that a parabolic band's current would be carried at that energy.", "For the coupling and the range of masses, a band is taken as a parabola in each direction, which understates α and the polaron's mass where it flattens further out. Where it doesn't reach the phonons' energy, the parabola is fitted where it comes nearest to that, and is rough. In the coupling, a split-off band counts by its Boltzmann factor at 300 K, or is left out if it's over 0.04 eV away and flat in some direction. A polaron's mass is the conductivity mass times the factor that Feynman's whole solution gives for the ellipsoid that best fits its band."]}, "run_times": {"this_property": ["r²SCAN DFPT Γ-point phonons, permittivity and Born charges with their ground state (26 atoms, 30 k-points, further k-points of its own for the field's response): 7 s on one H100 GPU.", "r²SCAN single point with band energies, 2 runs (26 atoms, 30 k-points): 17 s (bands at 56 k-points) and 48 s (bands at 203 k-points) on 16 vCPUs (Intel Xeon).", "Together these used 17 vCPU-minutes and 7 s of an H100."]}}